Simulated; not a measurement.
{"formula": "Y3ScO6", "space_group": "Ia-3", "property": "barrier to an ion's migration", "of": {"ion": "Y", "charge": 3, "mechanism": "interstitial", "path": "the easiest"}, "method": {"name": "r²SCAN in a supercell, on paths from nudged elastic bands in the learned potential PET-MAD", "program": "The DFT code, with UPET 0.3.1 and ASE 3.30 for the paths", "known_error": "For insulators' own interstitials we have compared only four barriers with measurements, and plain r²SCAN was 0.2 to 0.4 eV too low for F in three fluorites, and 0.06 for Ag in AgBr; the highest of those barriers is about 1.0 eV."}, "notes": ["The barrier is the least energy, above the lowest form of one isolated interstitial, at which the hops that were found join into an endless path. The energy to make the interstitial, its binding to other defects, and zero-point motion are left out.", "The potential's own values and the hops' lengths come from structures that the learned potential PET-MAD relaxed and DFT didn't. The potential was trained on r²SCAN, and has no notion of charge.", "Within one search, any second potential only recalculates the energies, with no atom moved, and its figures aren't given here.", "The search follows a limited number of forms and hops, and can miss a lower path.", "Fixed settings of the search for hops, unless a run says otherwise: BFGS relaxes the defect's forms to 0.015 eV/Å or for 150 steps, whichever comes first. A band starts with 5 to 9 images between its ends, and has springs of 1 eV/Å² and the improved tangent. FIRE moves it to 0.3 eV/Å or for 25 steps, and then, with its top image climbing and looser limits for the others, to 0.04 eV/Å or for 80 steps. A band that passes a resting place is split there. A top image that hasn't settled is then moved on its own, by BFGS. A hop is given up if its ends relax to other places, if over 0.12 eV/Å is left on its top image, or if an atom jumps over 2.2 Å between images. In a larger cell BFGS relaxes each form and saddle to 0.01 eV/Å or for 110 steps, with a saddle kept from moving along its band. Any band still running 120 minutes into the search is stopped, and so is any relaxation at 180 minutes.", "Fixed settings of DFT's correction of a hop: it takes up to 10 quasi-Newton steps, which start from the potential's force constants and move no atom over 0.2 Å. They end once the next is predicted to change the energy by under 0.02 eV, or 0.06 after the last that is allowed, and that change is added. A saddle whose first forces reach 0.15 eV/Å (rms) is also tested by a step off it, if any step is left.", "The remaining notes are on the crystal's structure and ground state.", "The gap in r²SCAN is typically 20 to 30% too narrow, by our tests."], "caution": "Some of these results are doubtful; see the notes after them.", "values": {"barrier_eV": 1.54, "path_crosses_the_crystal": "in all three directions", "hops_calculated_in_DFT": [{"between": "form A and form B", "length_Å": 2.2, "direction": "along ⟨111⟩", "saddle_above_the_lowest_form_eV": 1.54}], "neighbours_of_the_moving_ion": {"at_the_limiting_saddle": "4 O at 2.07 to 2.35 Å, 1 more O at 2.53 Å and 1 Sc at 2.85 Å", "nearest_other_atom_there": "Y at 2.97 Å", "nearest_O_there_had_they_not_moved": "1.63 to 2.61 Å"}, "by_the_learned_potential_alone": {"barrier_without_size_correction_eV": null, "energies_along_the_limiting_hop_without_size_correction_eV": [0.0, 0.2, 0.62, 1.12, 1.5, 1.0, 0.74], "limiting_hop_bows_by_Å": 0.4}}, "structure": {"cell": {"a": 10.421}, "sites": [["Y", "24d", 0.2856, 0, 0.25], ["Sc", "8a", 0, 0, 0], ["O", "48e", 0.0921, 0.1357, 0.6277]], "relaxed_in": "r²SCAN", "starting_structure": "an ordered model of a disordered alloy, made by putting other elements into a structure from the Materials Project or the Crystallography Open Database and relaxing it with the learned potential PET-OMat"}, "ground_state": {"method": "r²SCAN", "program": "dft", "energy_above_hull_meV_per_atom": 29, "magnetic_order": "none"}, "notes_on_the_results": {"notes": ["The supercell has 80 atoms and repeats every 10.4 Å, with the crystal's lattice held. The interstitial is made by adding Y³⁺, against a uniform background charge, so no polaron goes with it. A real interstitial may take a lower charge than that.", "As the potential relaxes it in this supercell, without DFT, the interstitial can rest in several forms. Form A is at (0.12, 0.12, 0.12), with 6 O at 2.21 to 2.34 Å and 1 Sc at 2.76 Å. Form B, which is 0.73 eV higher, is at (0.00, 0.25, 0.01), with 4 O at 2.08 to 2.18 Å, 2 more O at 2.44 Å and 2 Sc at 2.94 Å.", "The barrier isn't corrected for the strain between the defect and its periodic copies, which is often worth 0.1 eV. The potential's correction, from a cell of 320 atoms (18.1 Å), wasn't applied, since its energies, on structures that it relaxed and DFT didn't, shift there against each other by up to 0.29 eV, which is more than strain would explain, so the cell's size may matter more than usual.", "On the potential's interstitial and saddle, r²SCAN found forces of 0.22 eV/Å (rms). Relaxing them in r²SCAN moved atoms by up to 0.13 Å. That took 2 steps for the interstitial and 2 steps for the saddle.", "The potential's own barrier has no value, since the interstitial's forms shift against each other by 0.19 eV between supercells of 80 and 320 atoms. Taken as they stand, its energies give 1.50 eV in this supercell.", "The remaining notes are on the crystal's structure and ground state.", "The crystal lies 29 meV per atom above another structure of this formula, one built by analogy with a form of Ho₃ScO₆, in space group R-3."]}, "run_times": {"this_property": ["The learned potential PET-MAD, relaxations and nudged elastic bands for an interstitial's hops (81 atoms, at least 1 path, minima and saddles relaxed again with 321 atoms): 2.7 min on 16 vCPUs (AMD EPYC).", "The learned potential PET-MAD, finite-difference Hessian to precondition DFT's steps, 2 runs (81 atoms): 2.2 min each on 4 vCPUs (AMD EPYC).", "r²SCAN single point, 7 runs (81 atoms, 1 k-point, charged cell): 23 to 29 s each on 4 vCPUs (AMD EPYC), summing to 3.0 min.", "Together these used 74 vCPU-minutes."]}}